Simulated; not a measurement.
{"formula": "Ba4AlSi3", "space_group": "Pmm2", "property": "orbital make-up of the electronic states", "method": {"name": "r²SCAN, with Löwdin's projections of the states", "program": "our DFT code", "known_error": "In our tests on 61 crystals, our DFT code and VASP agreed within 0.05 eV on a centre and 1 point on a share nine times in ten, but another choice of orbitals often changes a share by 10 to 60% of itself, and typically moves a centre by 0.1 eV, or by 0.3 for an early metal's d and 0.7 for a metal's p."}, "notes": ["Our DFT code projects the states on free atoms' orbitals, made orthogonal by Löwdin's method, and our own script averages over energy, so counts and shares are approximate.", "A shell's centre is the mean energy of the middle 80% of its filled states, over all its element's atoms, and its marks are the means around their 10% and 90% points. Its count includes its share of the bonds, so a formally empty shell has one too.", "Energies are from the Fermi level, and states are counted down to −17 eV. A shell may have gaps between its marks, so its centre is a mean and needn't be a level. Weight in a distant band can pull a mark far out, and the centre too.", "Densities of states are of both spins, and are converged to about 5%, except beside narrow peaks and in dips. Those at the Fermi level are averaged over about 0.1 eV, so beside a steep edge they take in its tail.", "The rest of the states lies in shells that aren't named, such as most elements' outer s, or in no orbital, as between the atoms. Most metals' empty p shells aren't projected on, so their neighbours' counts and shares take in part of that weight.", "The empty d shell of Ba is projected on for the shares, and not for the counts.", "The d shell of Ba is wide enough to take in part of the neighbours' states, so its weight at the Fermi level can be too high.", "These states are calculated without spin–orbit coupling, which would split Ba 5p."], "caution": "The crystal's structure or ground state is in some doubt; see the notes after the results.", "structure": {"cell": {"a": 4.244, "b": 5.069, "c": 12.359}, "sites": [["Ba", "1a", 0, 0, 0], ["Ba", "1b", 0, 0.5, 0.4823], ["Ba", "1c", 0.5, 0, 0.2677], ["Ba", "1d", 0.5, 0.5, 0.7732], ["Al", "1a", 0, 0, 0.6812], ["Si", "1b", 0, 0.5, 0.1891], ["Si", "1c", 0.5, 0, 0.5655], ["Si", "1d", 0.5, 0.5, 0.0777]], "relaxed_in": "r²SCAN", "starting_structure": "a calculated one from the Alexandria database"}, "values": {"filled_shells": {"Ba 5p": {"electrons_per_atom": 6.0, "centre_eV": -14.07, "lower_mark_eV": -14.4, "upper_mark_eV": -13.8}, "Al 3p": {"electrons_per_atom": 2.7, "centre_eV": -1.98, "lower_mark_eV": -8.1, "upper_mark_eV": -0.4}, "Si 3p": {"electrons_per_atom": 3.6, "centre_eV": -2.05, "lower_mark_eV": -5.9, "upper_mark_eV": -0.7}}, "states_at_the_fermi_level_per_eV_per_atom": 0.31, "mean_states_per_eV_per_atom_in_ranges_from_the_fermi_level": {"−1.5 to 0 eV": 0.63, "−0.3 to 0 eV": 0.25, "0 to 0.3 eV": 0.43, "0 to 1.5 eV": 0.71}, "shares_at_the_fermi_level_percent": {"Ba 5d": 58, "Al 3p": 22, "Si 3p": 11, "the rest": 8}, "states_at_the_fermi_level_per_eV_per_atom_of_its_element": {"Ba 5d": 0.36, "Al 3p": 0.53, "Si 3p": 0.094}}, "ground_state": {"method": "r²SCAN", "program": "our DFT code", "energy_above_hull_meV_per_atom": 26, "magnetic_order": "ferromagnetic", "kind_of_order_is_decided_in_this_method": false}, "notes_on_the_results": {"notes": ["Within 1.5 eV of the Fermi level the density of states, per eV and atom and averaged over about 0.1 eV, is highest (0.98) at +1.00 eV. Within 1.5 eV of the Fermi level it is lowest (0.25) at −0.15 eV.", "The remaining notes are on the crystal's structure and ground state.", "The magnetic order is undecided, since no order with opposed spins was tried. DFT often gives a metal weak moments that the real one lacks, so this one's may not be real."]}, "run_times": {"this_property": ["Our DFT code, r²SCAN single point with density of states, 4 runs (8 atoms, 1,248-point k-mesh for the density of states, spin-polarised): from 86 s (189 k-points) to 2.9 min (715 k-points) on 16 vCPUs (AMD EPYC), summing to 8.1 min.", "Of these, the runs added for the analysis of the shells (methods run: r²SCAN) used 70 vCPU-minutes.", "Of these, the runs added for the analysis of the Fermi level (methods run: r²SCAN) used 59 vCPU-minutes.", "A calculation may also rest on runs that weren't added for it."]}}